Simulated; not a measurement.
{"formula": "Pd8Cu2Se", "space_group": "Immm", "property": "electric field gradients and quadrupole couplings", "method": {"name": "r²SCAN", "program": "dft", "known_error": "In our tests on 74 crystals, 83 quadrupole couplings of various elements lay typically 10% from the measured ones, and within 25% four times in five, though small ones can be far off."}, "notes": ["The gradients are for atoms at rest. Vzz is the tensor's principal value of largest size. A coupling is the size of eQVzz/h, for the isotope's tabulated quadrupole moment Q (Stone, IAEA, INDC(NDS)-0833, 2021). A site's number counts its element's sites in the structure's order."], "caution": "Some of these results are doubtful; see the notes after them.", "structure": {"cell": {"a": 4.448, "b": 5.598, "c": 13.264}, "sites": [["Pd", "4g", 0, 0.2588, 0], ["Pd", "4i", 0, 0, 0.1836], ["Pd", "8l", 0, 0.24, 0.3555], ["Cu", "4j", 0.5, 0, 0.3177], ["Se", "2b", 0, 0.5, 0.5]], "relaxed_in": "r²SCAN", "starting_structure": "a calculated one from the Alexandria database"}, "values": {"sites": {"Pd1": {"Vzz_1e21_V_per_m2": null}, "Pd2": {"Vzz_1e21_V_per_m2": null}, "Pd3": {"Vzz_1e21_V_per_m2": null}, "Cu": {"Vzz_1e21_V_per_m2": 0.53, "asymmetry": 0.51, "Vzz_axis": "along b (towards a neighbouring Pd)", "isotope": "63Cu", "quadrupole_coupling_size_MHz": 2.8, "highest_NQR_line_MHz": 1.46}, "Se": {"Vzz_1e21_V_per_m2": 8.19, "asymmetry": 0.43}}}, "ground_state": {"method": "r²SCAN", "program": "dft", "energy_above_hull_meV_per_atom": 59, "magnetic_order": "none"}, "notes_on_the_results": {"notes": ["In 10²¹ V/m², Vzz comes out as −4.28 (asymmetry 0.77) at Pd1, +4.2 (asymmetry 0.29) at Pd2 and +5.49 (asymmetry 0.06) at Pd3. That isn't given as a value, since it's what is left of large parts that cancel, on which our codes have disagreed.", "At Cu, a coarser mesh of k-points changes the gradient by 6%.", "By Löwdin's projections, Cu's d orbitals hold 9.78 electrons, and dxy + dx²−y² − (dxz + dyz)/2 − dz² is +0.01, with z along the axis of Vzz. These counts move charge from anions to cations, so they compare only between sites with like neighbours, and to about 0.03 electron. A positive imbalance makes Vzz more positive, but uneven p orbitals, which aren't counted, often outweigh it.", "At Se, a coarser mesh of k-points may change the gradient by up to a quarter, or by 0.04 × 10²¹ V/m² where it is small.", "The remaining notes are on the crystal's structure and ground state.", "The crystal's relaxation began in space group C2/m with 11 atoms in the primitive cell, and ended within 0.03 Å of the higher symmetry of space group Immm."]}, "run_times": {"this_property": ["r²SCAN single point with electric field gradients, 2 runs (11 atoms): 9 s (540 k-points) and 48 s (1,125 k-points) on 16 vCPUs.", "r²SCAN single point (11 atoms, 540 k-points): 37 s on 16 vCPUs (Intel Xeon).", "Together these used 25 vCPU-minutes."]}}